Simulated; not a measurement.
{"formula": "K2Sc2PaSe6", "space_group": "C2/m", "property": "magnetic ordering temperature, exchange couplings and magnons", "method": {"name": "r²SCAN+rVV10 fit to collinear orders' energies, with a classical Monte Carlo", "program": "The DFT code and UppASD 6.0.2", "known_error": "Our tests had too few crystals with such spins to give its error."}, "notes": ["These values belong to the calculated collinear order, which may well not be the real one, and another order would have others.", "The couplings are from the energies of collinear orders, with the relaxed crystal held. 10 runs were made, in cells of up to 22 atoms. The k-meshes have 30 to 45 points.", "The Curie–Weiss temperature is much rougher than an ordering temperature, and can have the wrong sign where couplings compete.", "With the same couplings, quantum spins S would have mean-field and Curie–Weiss temperatures (S + 1)/S times as large as these classical ones.", "The remaining notes are on the crystal's structure and ground state.", "Few compounds of Pa have been made, so a missing competing phase is likelier than usual.", "A partly filled 5f shell has several states in r²SCAN, and a calculation can end in one that is up to 0.1 eV per atom above the lowest, with another gap and another ranking of the magnetic orders.", "r²SCAN puts the filled 5f levels of protactinium too high and the empty ones too low, so the real gap may be much wider than r²SCAN's.", "With spin–orbit coupling a gap in r²SCAN+rVV10 is usually too narrow, so it needn't be nearer the real one than the gap without.", "r²SCAN+rVV10 can choose the wrong magnetic order, or give one to a crystal that really has none."], "caution": "Some of these results are doubtful; see the notes after them.", "structure": {"cell": {"a": 6.918, "b": 12.065, "c": 8.018, "beta": 106.49}, "sites": [["K", "4g", 0, 0.164, 0], ["Sc", "4h", 0, 0.3331, 0.5], ["Pa", "2c", 0, 0, 0.5], ["Se", "4i", 0.2825, 0, 0.3007], ["Se", "8j", 0.2378, 0.1728, 0.6986]], "relaxed_in": "r²SCAN+rVV10", "starting_structure": "a calculated one from the Alexandria database"}, "values": {"curie_temperature_K": null}, "ground_state": {"method": "r²SCAN+rVV10", "program": "dft", "energy_above_hull_meV_per_atom": 7, "magnetic_order": "ferromagnetic", "kind_of_order_is_decided_in_this_method": false}, "notes_on_the_results": {"notes": ["Because of the f moments of Pa, none of the figures below is given as a value.", "They are fitted to E = −Σ J e·e over pairs of unit vectors, so a positive J favours parallel spins. There are 4 couplings, out to 9.0 Å, which take in those of longer bonds. Of the couplings, 1 is too small to tell from none, and taken as none. The fit misses the energies by 0.01 meV per spin, where those energies span 3.3 meV per spin. The spins are Pa 1.0 μB, by the orders' net moments. Spin–orbit coupling is left out, and the functional describes the f moments of Pa badly, so what follows may be far from the truth.", "The chief couplings in meV, each with the first atom's number of such neighbours: Pa–Pa +0.77 (2 at 6.92 Å), +0.82 (4 at 6.95 Å), +0.01 (2 at 8.02 Å).", "All of one atom's couplings add up to: Pa +4.84 meV.", "In the model this order is stable against every small turn, so no spiral, canting or other order lies lower.", "In a classical Monte Carlo (UppASD) it orders at 10 K, against 19 K in mean field. In one direction its order has next to no stiffness, since its layers or chains are hardly coupled or since couplings cancel, and a lone layer or chain of such spins never quite orders. So the Monte Carlo's figure is only an estimate: the temperature at which the order spreads across the finite sample that was simulated, or across one of its layers. Whether and where the real crystal orders would depend on its anisotropy and on quantum fluctuations, which are left out. The Curie–Weiss temperature is +19 K for these classical spins.", "Magnons, by UppASD's linear spin-wave theory without anisotropy: their band is 15 meV wide, and the stiffness D of ħω = Dq² is 27 meV Å², the geometric mean of three principal values that run from 1.5 to 120. That is an exchange stiffness A of 0.03 pJ/m.", "The remaining notes are on the crystal's structure and ground state.", "The ground state's moments on protactinium are the spins alone, without the orbital moments that spin–orbit coupling brings. The real moments on protactinium, and their order, may be quite different, or they may vanish.", "The magnetic order is undecided, since the lowest states are too close to rank with confidence."]}, "run_times": {"this_property": ["r²SCAN+rVV10 single point, 10 runs (22 atoms, spin-polarised): from 12 s (30 k-points) to 48 s (36 k-points) on 16 vCPUs, summing to 4.4 min.", "UppASD, classical Heisenberg Monte Carlo temperature scan with the model's ground state and spin waves (1 spin and 4 couplings per cell, supercells of some thousands of spins): 17 s on 16 vCPUs (Intel Xeon).", "Together these used 75 vCPU-minutes."]}}